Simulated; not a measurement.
{"formula": "HgTcF6", "space_group": "C2/m", "property": "band gap", "method": {"name": "HSE06, without phonons or spin–orbit coupling", "program": "dft", "known_error": "In our one test on a magnet of a 4d or 5d metal HSE06's gap was about 2 eV wider than the measured one, and in 44 magnetic insulators of 3d metals it missed by 0.7 eV on average."}, "notes": ["Whether the gap is direct is judged in the zone of the magnetic cell, which is twice as large as the crystal's primitive cell and folds its bands.", "Excitations within a partly filled d shell can absorb light far below this gap.", "Spin–orbit coupling, which is left out, may change this gap.", "The remaining notes are on the crystal's structure and ground state.", "r²SCAN+rVV10 can choose the wrong magnetic order, or give one to a crystal that really has none."], "structure": {"cell": {"a": 5.541, "b": 7.826, "c": 5.091, "beta": 100.27}, "sites": [["Hg", "2a", 0, 0, 0], ["Tc", "2d", 0, 0.5, 0.5], ["F", "4i", 0.2153, 0, 0.6702], ["F", "8j", 0.1683, 0.3369, 0.7564]], "relaxed_in": "r²SCAN+rVV10", "starting_structure": "a calculated one from the Alexandria database"}, "values": {"band_gap_eV": 3.35, "gap_type": "indirect", "least_direct_gap_eV": 3.41, "band_gap_with_spin_orbit_eV": null}, "ground_state": {"method": "r²SCAN+rVV10", "program": "dft", "energy_above_hull_meV_per_atom": 0, "band_gap_eV": 1.75, "band_gap_with_spin_orbit_eV": 1.75, "magnetic_order": "antiferromagnetic"}, "notes_on_the_results": {"notes": ["HSE06 with spin–orbit coupling isn't set up here for magnets. The change that the coupling makes in r²SCAN+rVV10 would leave a gap of 3.35 eV, but what it does to this partly filled shell there needn't hold in HSE06."]}, "run_times": {"this_property": ["HSE06 single point with band energies (16 atoms, 45 k-points, bands at 6 k-points, spin-polarised): 31 s on 16 vCPUs (AMD EPYC)."]}}